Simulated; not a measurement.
{"formula": "Pb2CrF7", "space_group": "P2_1/c", "property": "band gap and magnetic moments under pressure", "method": {"name": "r²SCAN+U (U = 1 eV on Cr), from cells of slightly less and more volume with the shape and atoms relaxed, at 0 K", "program": "dft", "known_error": "In our tests of r²SCAN on nine mostly stiff crystals without moments, the gap's dE/d ln V was on average 1.0 eV from the measured one and its dE/dP 7 meV per GPa, though a soft crystal's error per GPa can be many times that, and those tests say nothing of a magnet's slopes."}, "notes": ["The slopes leave out spin–orbit coupling, which can change them.", "The remaining notes are on the crystal's structure and ground state.", "In our tests on five chlorides and bromides, the gap in r²SCAN with a U was up to 1.5 eV too narrow. We have tested no fluoride, whose gap may be several eV too narrow.", "With spin–orbit coupling a gap in r²SCAN+U is usually too narrow, so it needn't be nearer the real one than the gap without.", "r²SCAN+U can choose the wrong magnetic order, or give one to a crystal that really has none."], "caution": "The crystal's structure or ground state is in some doubt; see the notes after the results.", "structure": {"cell": {"a": 5.47, "b": 11.262, "c": 9.47, "beta": 91.2}, "sites": [["Pb", "4e", 0.2181, 0.1896, 0.0558], ["Pb", "4e", 0.241, 0.5606, 0.1376], ["Cr", "4e", 0.3008, 0.6329, 0.7055], ["F", "4e", 0.04, 0.7403, 0.7566], ["F", "4e", 0.0862, 0.0022, 0.1964], ["F", "4e", 0.1178, 0.1125, 0.505], ["F", "4e", 0.2103, 0.674, 0.5161], ["F", "4e", 0.4029, 0.5952, 0.8948], ["F", "4e", 0.4421, 0.0352, 0.8565], ["F", "4e", 0.471, 0.2368, 0.288]], "relaxed_in": "r²SCAN+U (U = 1 eV on Cr)", "starting_structure": "a measured one from the Crystallography Open Database"}, "values": {"gap_slope_with_pressure_meV_per_GPa": null, "gap_slope_with_log_volume_eV": null, "least_direct_gap_slope_with_log_volume_eV": null, "log_moment_slope_with_log_volume": null, "hydrostatic_bulk_modulus_GPa": null}, "ground_state": {"method": "r²SCAN+U", "program": "dft", "energy_above_hull_meV_per_atom": 0, "band_gap_eV": 3.61, "band_gap_with_spin_orbit_eV": 3.41, "magnetic_order": "ferromagnetic", "kind_of_order_is_decided_in_this_method": false}, "notes_on_the_results": {"notes": ["Under pressure the cell's shape doesn't follow smoothly, so the numbers that follow may be far off, and don't count as results. With 2% less and more volume (steps of 0.02 in ln V), and the shape and atoms relaxed, in the same magnetic order, the pressure changes by +0.89 and −0.77 GPa, which is a bulk modulus of 41.6 GPa. Each 1% of volume changes a by 0.20%, b by 0.01% and c by 0.78%, and the angles too. The r²SCAN+U gap changes by −11 meV when squeezed and by +6 meV when stretched, so dE/d ln V is 0.42 eV and dE/dP is −10.2 meV per GPa. The least direct gap changes by −11 meV when squeezed and by +12 meV when stretched, so its dE/d ln V is 0.57 eV and its dE/dP is −13.8 meV per GPa. The integral of the spin density's size, which is 0.31 μB per atom, changes by −0.03% when squeezed and by +0.03% when stretched, so d ln m/d ln V is 0.01. The net moment doesn't change.", "The remaining notes are on the crystal's structure and ground state.", "The magnetic order is undecided, since the lowest states are too close to rank with confidence.", "The gap depends on the order: in r²SCAN+U and on the same k-points, another state, with opposed spins and no net moment, has a gap that is 0.18 eV wider.", "The ground state's band edges weren't searched for again with spin–orbit coupling, so its gap with that may be too wide."]}, "run_times": {"this_property": ["r²SCAN+U relaxation in a fixed cell, 9 runs (40 atoms, 64 k-points, spin-polarised): from 54 s (1 step) to 2.8 min (6 steps) on 16 vCPUs (AMD EPYC), summing to 20 min.", "r²SCAN+U single point with band energies, 3 runs (40 atoms, 64 k-points, spin-polarised): from 59 s (bands at 18 k-points) to 92 s (bands at 74 k-points) on 16 vCPUs (AMD EPYC), summing to 3.6 min.", "Together these used 6.3 vCPU-hours."]}}